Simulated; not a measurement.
{"material": "amorphous Zn₅₄Mg₁₇In₁₅W₁₄ oxide", "family": "amorphous oxide semiconductors", "design": {"base": "Zn", "second": "In", "second_percent": 15, "third": "Mg", "third_percent": 17, "fourth": "W", "fourth_percent": 14}, "nominal_atomic_percent": {"In": 6.37, "Mg": 7.22, "O": 57.54, "W": 5.94, "Zn": 22.93}, "method": "One cell of this glass, which learned potentials quenched from the melt and DFT then relaxed. One cell's values scatter about the glass's. Springs kept the hot anions from pairing. So fast a quench leaves more disorder than a real glass has, and the composition may really crystallise or unmix. VASP then calculated the cells in r²SCAN+rVV10 at one k-point, without spin. A cell counts as relaxed if no force is over 0.15 eV/Å. A learned potential proposes how the ions follow a strain or a field, and directions in which it slides are pinned. That can leave one cell's modulus a fifth too high. The moduli are Voigt's averages, an upper bound. Neighbours are counted within 1.32 times the cation's usual distance to its three nearest anions, and their means are over the cations. The mean bond length averages each kind of bond's median. The formation energy is from the elements' crystals and molecules, whose runs had their own cutoff and k-meshes, with no correction. The electrons' responses are plain r²SCAN's. The spectrum is of independent electrons on a finer mesh, with the empty bands raised by HSE06's shift. Tauc's line is fitted where α is 30,000 to 200,000 per cm, and no gap is given where it ends well below the cells' lowest transitions. The index is at 633 nm, from ε∞ in a finite field, with that spectrum's dispersion.", "check_against_measurements": {"summary": "Against measurements on dense films and bulk glasses of oxides and oxynitrides, this method's mean error, and its root-mean-square error in a change, were: density 1% low and 5% (45 cases); Young's modulus 18% low and 21% (29 cases); index 1% high and 3% (34 cases); dielectric constant κ 3% low and 37% (76 cases); Tauc gap 13% low and 23% (31 cases, and 1 with no value). Over amorphous materials of all sorts, they were 1% high and 2% for 50 bond lengths, and 1% high and 13% for 53 coordination numbers. No formation energy or thermal conductivity was compared.", "properties": {"density": {"bar": "met", "least_change_taken_as_resolved": "12%"}, "Young's modulus": {"bar": "missed, with an error in a change of 21% (23% among films), against a bar of 11% and 64% for predicting no change", "least_change_taken_as_resolved": "26%"}, "refractive index": {"bar": "missed, with an error in a change of 4.1% among films, against a bar of 3.5% and 19% for predicting no change", "least_change_taken_as_resolved": "7%"}, "dielectric constant κ": {"bar": "missed, with an error in a change of 37% (45% among films), against a bar of 15% and 90% for predicting no change", "least_change_taken_as_resolved": "57%"}, "mean bond length": {"bar": "missed, with an error in a change of 2.7% among films, against a bar of 2% and 22% for predicting no change", "least_change_taken_as_resolved": "4%"}, "mean coordination number": {"bar": "missed, with an error in a change of 13% (15% among films), against a bar of 10% and 69% for predicting no change", "least_change_taken_as_resolved": "17%"}}}, "atoms_in_the_cell": {"In": 6, "Mg": 7, "O": 57, "W": 6, "Zn": 23}, "density_g_per_cm3": 6.117, "youngs_modulus_gpa": 109.446, "mean_coordination": 4.881, "mean_bond_length_angstrom": 2.012, "formation_energy_ev_per_atom": -1.978, "static_dielectric_constant": 15.24, "refractive_index": 2.044, "bulk_modulus_gpa": 97.979, "shear_modulus_gpa": 41.652, "electronic_dielectric_constant": 3.982, "hse06_gap_between_levels_at_gamma_ev": 3.511, "failures": [], "structure_from_the_learned_potential": {"cubic_cell_side_angstrom": 10.603, "positions_angstrom": {"In": [[4.68, 1.392, 9.024], [1.635, 6.789, 7.559], [4.361, 6.364, 4.899], [8.134, 1.362, 8.556], [9.664, 8.312, 2.777], [0.516, 2.042, 3.421]], "Mg": [[4.576, 7.379, 8.34], [9.62, 7.197, 6.228], [2.884, 1.628, 5.906], [3.097, 9.232, 10.282], [0.769, 10.061, 5.39], [6.531, 9.254, 9.9], [5.306, 0.833, 1.537]], "O": [[3.154, 5.713, 8.567], [1.593, 3.216, 1.839], [6.885, 4.23, 4.009], [8.406, 5.151, 9.341], [8.464, 8.872, 6.071], [6.487, 8.234, 8.03], [3.145, 3.277, 7.138], [9.362, 6.717, 4.171], [5.065, 5.147, 6.585], [9.727, 1.647, 1.836], [4.336, 2.52, 2.15], [3.332, 5.876, 0.84], [10.097, 0.812, 4.81], [9.742, 2.605, 7.791], [5.009, 2.246, 4.902], [5.796, 3.156, 8.282], [3.719, 3.322, 9.767], [2.74, 10.337, 4.924], [1.363, 0.616, 7.022], [10.408, 7.295, 0.964], [4.583, 10.097, 2.861], [3.319, 7.93, 3.893], [1.079, 9.515, 10.009], [8.135, 7.981, 10.131], [1.074, 1.803, 10.229], [1.312, 5.816, 3.081], [6.653, 10.115, 1.058], [5.593, 5.798, 9.255], [1.856, 0.419, 2.437], [2.602, 8.628, 1.505], [4.205, 0.705, 7.109], [10.058, 3.678, 4.569], [0.723, 8.333, 6.392], [6.146, 9.853, 5.517], [7.752, 6.488, 6.552], [4.677, 7.833, 6.401], [3.868, 0.491, 0.088], [4.352, 4.734, 3.562], [0.075, 5.498, 6.876], [10.483, 7.488, 8.822], [8.071, 9.582, 3.318], [9.708, 9.679, 1.066], [9.328, 10.153, 8.939], [7.78, 1.374, 6.351], [2.03, 2.914, 4.662], [5.7, 7.227, 1.952], [9.296, 4.463, 1.624], [2.924, 8.561, 8.261], [4.846, 8.019, 10.227], [6.03, 4.805, 0.907], [0.85, 8.875, 3.685], [6.748, 2.023, 2.589], [0.493, 4.688, 9.931], [6.403, 0.281, 8.8], [2.408, 5.956, 5.696], [6.338, 7.305, 4.549], [7.811, 2.4, 10.351]], "W": [[6.707, 8.261, 6.168], [5.078, 6.31, 0.573], [5.494, 3.175, 3.473], [2.876, 9.563, 3.122], [9.808, 8.732, 9.969], [4.33, 4.29, 7.952]], "Zn": [[0.735, 1.686, 8.416], [2.837, 2.131, 0.752], [0.027, 3.199, 0.618], [7.674, 5.8, 4.661], [6.318, 8.938, 2.667], [7.446, 6.535, 8.525], [9.336, 2.439, 5.832], [8.354, 10.552, 5.006], [9.926, 4.48, 8.316], [0.622, 0.345, 0.837], [8.268, 0.305, 1.751], [1.665, 6.933, 1.562], [1.458, 7.202, 4.531], [6.888, 4.006, 9.87], [3.702, 9.507, 6.525], [10.068, 5.106, 3.245], [1.111, 4.369, 5.611], [2.334, 4.608, 10.178], [2.528, 4.232, 3.156], [5.914, 1.076, 6.287], [9.563, 5.74, 0.189], [8.133, 2.966, 1.616], [1.258, 9.601, 8.037]]}}, "structure_relaxed_by_dft": {"cubic_cell_side_angstrom": 10.592, "positions_angstrom": {"In": [[4.665, 1.399, 9.012], [1.631, 6.773, 7.56], [4.35, 6.36, 4.896], [8.132, 1.352, 8.546], [9.652, 8.318, 2.78], [0.516, 2.052, 3.408]], "Mg": [[4.566, 7.369, 8.336], [9.611, 7.191, 6.219], [2.901, 1.634, 5.875], [3.1, 9.217, 10.273], [0.768, 10.053, 5.384], [6.521, 9.24, 9.869], [5.318, 0.827, 1.523]], "O": [[3.147, 5.705, 8.567], [1.601, 3.24, 1.821], [6.891, 4.212, 4.003], [8.395, 5.129, 9.33], [8.459, 8.876, 6.074], [6.464, 8.234, 8.02], [3.118, 3.276, 7.121], [9.35, 6.727, 4.166], [5.061, 5.157, 6.582], [9.726, 1.661, 1.827], [4.35, 2.511, 2.13], [3.32, 5.868, 0.854], [10.101, 0.822, 4.802], [9.744, 2.593, 7.796], [4.987, 2.231, 4.895], [5.794, 3.157, 8.247], [3.746, 3.317, 9.751], [2.735, 10.331, 4.911], [1.366, 0.605, 7.006], [10.389, 7.293, 0.964], [4.586, 10.094, 2.85], [3.307, 7.919, 3.885], [1.072, 9.493, 10.012], [8.113, 7.948, 10.123], [1.092, 1.805, 10.219], [1.309, 5.829, 3.09], [6.651, 10.099, 1.03], [5.586, 5.792, 9.259], [1.869, 0.448, 2.418], [2.597, 8.627, 1.498], [4.188, 0.711, 7.101], [10.043, 3.678, 4.553], [0.725, 8.315, 6.37], [6.153, 9.86, 5.508], [7.754, 6.484, 6.56], [4.663, 7.838, 6.396], [3.875, 0.477, 0.087], [4.358, 4.726, 3.555], [0.068, 5.492, 6.856], [10.488, 7.477, 8.813], [8.056, 9.582, 3.312], [9.682, 9.672, 1.069], [9.288, 10.127, 8.943], [7.782, 1.376, 6.352], [2.029, 2.908, 4.645], [5.71, 7.207, 1.966], [9.27, 4.468, 1.62], [2.914, 8.54, 8.275], [4.842, 8.001, 10.226], [6.014, 4.77, 0.908], [0.847, 8.896, 3.671], [6.755, 1.989, 2.6], [0.499, 4.688, 9.92], [6.386, 0.289, 8.785], [2.408, 5.951, 5.698], [6.336, 7.283, 4.564], [7.786, 2.365, 10.351]], "W": [[6.704, 8.262, 6.158], [5.076, 6.296, 0.582], [5.493, 3.164, 3.466], [2.875, 9.562, 3.114], [9.789, 8.708, 9.971], [4.314, 4.286, 7.944]], "Zn": [[0.775, 1.703, 8.399], [2.83, 2.076, 0.802], [0.014, 3.195, 0.608], [7.679, 5.767, 4.681], [6.313, 8.933, 2.644], [7.425, 6.522, 8.525], [9.341, 2.442, 5.836], [8.343, 10.566, 4.988], [9.915, 4.474, 8.301], [0.618, 0.336, 0.83], [8.25, 0.326, 1.737], [1.667, 6.93, 1.555], [1.449, 7.218, 4.54], [6.875, 3.983, 9.85], [3.681, 9.504, 6.522], [10.059, 5.114, 3.234], [1.117, 4.368, 5.598], [2.337, 4.563, 10.207], [2.532, 4.256, 3.145], [5.912, 1.09, 6.302], [9.548, 5.736, 0.181], [8.104, 2.98, 1.621], [1.248, 9.592, 8.041]]}}, "run_times": ["melt and quench on the learned potential PET-MAD-S 1.6 (with VASP's single points, to correct its pressure), 6 runs (97 to 101 atoms): 3,045 to 11,017 s each on 16 vCPUs (AMD EPYC).", "r²SCAN+rVV10 relaxation in VASP, 6 runs (97 to 101 atoms): 2,027 to 11,289 s each on 16 vCPUs (AMD EPYC, Intel Xeon).", "r²SCAN response to a field in VASP, 4 runs (97 to 99 atoms): 1,750 to 3,673 s each on 16 vCPUs (AMD EPYC, Intel Xeon).", "r²SCAN+rVV10 force constants in VASP, 4 runs (97 to 99 atoms): 1,869 to 2,850 s each on 16 vCPUs (AMD EPYC, Intel Xeon).", "r²SCAN+rVV10 elastic constants in VASP, 6 runs (97 to 101 atoms): 2,986 to 7,042 s each on 16 vCPUs (AMD EPYC, Intel Xeon).", "HSE06 levels in VASP, 4 runs (97 to 99 atoms): 167 to 422 s each on 16 vCPUs (AMD EPYC, Intel Xeon).", "r²SCAN optical spectrum in VASP, 4 runs (97 to 99 atoms): 1,290 to 2,205 s each on 16 vCPUs (AMD EPYC)."]}